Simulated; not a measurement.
{"material": "perovskite SrHfO₃ with 1 Mg for Hf and 1 O vacancy in 8 formula units, in the lowest arrangement found, stress-free", "wanted": "its permittivity, soft modes and gap, as a capacitor's dielectric", "series": ["perovskite SrMO₃ with 1 Mg for M and 1 O vacancy in 8 formula units, in the lowest arrangement found, stress-free: M changes", "perovskite SrHfO₃ with 1 M for Hf and 1 O vacancy in 8 formula units, in the lowest arrangement found, stress-free: M changes", "perovskite SrHfO₃ with 1 Mg for Hf in 8 formula units, made neutral, in the lowest arrangement found, stress-free: what makes it neutral changes", "perovskite AHfO₃ with 1 Mg for Hf and 1 O vacancy in 8 formula units, in the lowest arrangement found, stress-free: A changes"], "method": "Plane-wave PAW DFT in VASP 6.6.1 (a patched build, r10), at 0 K and without spin, in a neutral periodic cell, Sr₈Hf₇MgO₂₃. It has a cutoff of 600 eV, mostly the GW potentials, a correction for Pulay stress, and 8 k-points, moved a quarter of a step off Γ. The learned potential PET-MAD relaxed all 3 distinct arrangements of the added and missing atoms. It then searched for distortions from 40 shaken starts, and PBEsol relaxed its lowest 3 minima and went on from the lowest. Each functional relaxed the atoms and the lattice itself, and went on downhill wherever a vibration at Γ was unstable, alone or with a strain, whose stiffness was taken from the learned potential. So only distortions with this cell's period were tried. Force constants are by central differences: along all 114 directions in PBEsol, and along the soft and polar ones (20 in r²SCAN+rVV10 and 20 in the LDA) in the others, with PBEsol's between the rest. Optical permittivities and Born charges are by perturbation theory, which VASP doesn't have for meta-GGAs. So each permittivity that is labelled r²SCAN+rVV10 has that functional's structure and forces, but PBEsol's optical part and Born charges on that structure. For fields of 1 MV/cm, the atoms are relaxed at fixed strain under the field's forces on their zero-field Born charges, with the symmetry that the field leaves. Gaps are on a finer mesh through Γ. A hybrid's is for the r²SCAN+rVV10 structure, as PBEsol's gap there plus the hybrid's change from it on a coarse mesh. The dielectric-dependent hybrid is PBE0 with its share of exact exchange set to 1 over PBEsol's mean optical permittivity there.", "definitions": "Permittivities are relative and at fixed strain, for one domain with classical ions at 0 K, and have no part from moving walls, hopping defects or carriers. a, b and c are the conventional axes of the ideal perovskite structure, as this cell deforms them. Where it shears them, values along a, b and c are along the three perpendicular directions that lie nearest to them. A mean is a third of the trace. A numerical range is for every force constant being 0.1 eV/Å² stiffer or softer, and a permittivity is given as over a value where a direction that carries a dipole is too flat to resolve. The permittivity between two fields is the change in electric displacement over the change in field, each applied to the relaxed cell. An axis's soft mode is the lowest transverse vibration that gives at least a tenth of the ions' permittivity along it, or else the one that gives most. Where several give about a tenth, a slight change in the forces can change which that is. A negative frequency is an imaginary one. A polar distortion is one that allows a polarisation which the ions on their ideal sites wouldn't, and may be only a dopant's off-centring. Shifts are from the nearest ideal sites, less the anions' mean shift. Their polarisation has no part from the electrons, and includes that of the atoms that move around a dopant or vacancy, which isn't ferroelectricity. Space groups hold within 0.012 Å, and coordinations are Hoppe's effective ones. A cell's framework is the bonds of the cations on Hf's sites, up to 1.3 times each one's mean length. The cell counts as its phase while it keeps most of the ideal framework's bonds, gains few others, and keeps roughly its shape, so it may be tilted, distorted, or rebuilt around a dopant.", "known_errors": ["Against measurements, where the first method is judged by marks that were set beforehand. In these checks alone, a cell with any polar distortion counts as having a 1/ε of 0, since none of the measured crystals is ferroelectric.", "1/ε of zirconates, hafnates, scandates and like perovskites at room temperature, in r²SCAN+rVV10, PBEsol and the LDA: 22 values are off by a mean 10%, 13% and 11%, or with signs −2.5%, −8% and −2.3% (mark 20%). That passes.", "1/ε between undoped oxides or their axes, in r²SCAN+rVV10, PBEsol and the LDA: 20 changes are off by 23%, 24% and 26% of their mean size (mark 50%); the sign is right in 20, 20 and 20 of 20 (mark 80%). That passes. Scored again afterwards, with each polar cell's own permittivity: 20 changes are off by 24%, 26% and 26% of their mean size; the sign is right in 20, 19 and 20 of 20.", "1/ε with doping or alloying, in rutile, perovskites and MgO, where Al in rutile has only a sign, in r²SCAN+rVV10, PBEsol and the LDA: 7 changes are off by 132%, 122% and 136% of their mean size (mark 50%); the sign is right in 8, 5 and 7 of 10 (mark 80%). That misses. Scored again afterwards, with each polar cell's own permittivity: 7 changes are off by 62%, 72% and 63% of their mean size; the sign is right in 8, 6 and 7 of 10.", "The permittivity in a field has no check against measurements for such oxides.", "Undoped oxides' soft modes at room temperature, in r²SCAN+rVV10, PBEsol and the LDA: 11 values are off by a mean 17%, 27% and 15%, or with signs −14%, −27% and −9% (mark 15%). That misses.", "Undoped oxides' lattice constants at room temperature, in r²SCAN+rVV10, PBEsol and the LDA: 12 values are off by a mean 0.2%, 0.3% and 1.2%, or with signs −0.2%, −0.3% and −1.2% (mark 0.5%). That passes.", "Undoped oxides' optical permittivity, which for the first method is PBEsol's on its structure, in r²SCAN+rVV10, PBEsol and the LDA: 7 values are off by a mean 15%, 16% and 15%, or with signs 15%, 16% and 15% (mark 10%). That misses.", "Undoped oxides' gaps, mostly optical ones, in HSE06, the dielectric-dependent hybrid, r²SCAN+rVV10, PBEsol and the LDA: 18 values are off by a mean 8%, 6%, 29%, 42% and 40%, or with signs −2.6%, 3.0%, −29%, −42% and −40% (mark 10%); 11 changes are off by 38%, 20%, 38%, 48% and 43% of their mean size (mark 50%); the sign is right in 10, 11, 10, 9 and 10 of 11 (mark 80%). That passes.", "A ferroelectric cell's permittivity is that of one frozen domain. So a dopant or strain that makes it more polar can lower it here, and yet raise it at room temperature, by bringing the Curie point nearer. No such permittivity has a check against measurements.", "A finer k-mesh moved a soft mode's force constant by up to 0.1 eV/Å² in rutile, anatase and SrTiO₃, which is about 3% of a permittivity of 100, and 30% of one of 1,000. Equivalent axes can differ by as much. Four cases were repeated whole on finer meshes, which moved their gaps by under 1%.", "In the first 63 repeats in Quantum ESPRESSO, with other potentials, PBEsol's 1/ε differed by a median 3%. Soft crystals differed more: KTaO₃'s permittivity was about 330 here and 2,500 there, and BaO's 109 and 75.", "A doped cell is one arrangement, and not an average over them. So the arrangement, and the cell's shape, can decide the sign of a change, and of a trend with the share.", "The learned potential slightly favours polar forms. Of the first 135 cells that were searched again from another seed, two ended lower, by 1 and 4 meV per formula unit. "], "static_permittivity_along_a_b_c": {"r²SCAN+rVV10": [23.6, 27.2, 24.1], "PBEsol": [24.7, 29.3, 25.0], "LDA": [23.1, 27.0, 23.2]}, "mean_static_permittivity": {"r²SCAN+rVV10": 24.9, "PBEsol": 26.4, "LDA": 24.4}, "principal_static_permittivities": {"r²SCAN+rVV10": [20.9, 25.4, 28.5], "PBEsol": [22.3, 26.8, 30.0], "LDA": [21.0, 24.6, 27.8]}, "optical_permittivity_along_a_b_c": {"PBEsol on the r²SCAN+rVV10 structure": [4.3, 4.32, 4.29], "PBEsol": [4.3, 4.31, 4.28], "LDA": [4.32, 4.34, 4.31]}, "along b (the most polarisable axis in PBEsol)": {"static_permittivity's_numerical_range": {"r²SCAN+rVV10": [26.4, 28.0], "PBEsol": [28.4, 30.4], "LDA": [26.3, 27.9]}, "permittivity_between_fields_of_±1_MV_per_cm": {"r²SCAN+rVV10": 27.2, "PBEsol": 29.4, "LDA": 27.0}, "polarisation_gained_in_each_field_uC_per_cm2": {"r²SCAN+rVV10": [2.31, 2.32], "PBEsol": [2.51, 2.52], "LDA": [2.3, 2.31]}, "energy_stored_in_each_field_J_per_cm3": {"r²SCAN+rVV10": [1.15, 1.17], "PBEsol": [1.25, 1.26], "LDA": [1.14, 1.15]}}, "soft_mode_along_a_b_c_per_cm": {"r²SCAN+rVV10": [215, 198, 252], "PBEsol": [208, 191, 243], "LDA": [211, 197, 250]}, "its_share_of_the_ions'_permittivity": {"r²SCAN+rVV10": [0.13, 0.12, 0.15], "PBEsol": [0.14, 0.14, 0.11], "LDA": [0.13, 0.12, 0.08]}, "the_cell's_lowest_and_highest_optical_vibration_per_cm": {"PBEsol": [59, 833]}, "gap_eV": {"r²SCAN+rVV10": 3.38, "PBEsol": 3.05, "LDA": 3.09, "HSE06": 4.46, "dielectric-dependent hybrid": 5.03}, "dielectric-dependent_hybrid's_share_of_exact_exchange": 0.232, "space_group": {"r²SCAN+rVV10": "P1, with a polar distortion", "PBEsol": "P1, with a polar distortion", "LDA": "P1, with a polar distortion"}, "a_b_c_A": {"r²SCAN+rVV10": [4.071, 4.06, 4.064], "PBEsol": [4.067, 4.061, 4.061], "LDA": [4.032, 4.023, 4.025]}, "angles_deg": {"r²SCAN+rVV10": [90.0, 90.1, 90.0], "PBEsol": [89.9, 90.3, 90.0], "LDA": [89.9, 90.3, 90.0]}, "volume_per_formula_unit_A3": {"r²SCAN+rVV10": 67.19, "PBEsol": 67.08, "LDA": 65.29}, "mean_polar_shift_of_Hf_along_a_b_c_A": {"r²SCAN+rVV10": [0.006, 0.036, 0.013], "PBEsol": [0.007, 0.037, 0.013], "LDA": [0.007, 0.036, 0.014]}, "polarisation_of_the_ions'_shifts_by_formal_charges_uC_per_cm2": {"r²SCAN+rVV10": 4.3, "PBEsol": 4.5, "LDA": 4.5}, "mean_angle_at_the_anions_that_join_octahedra_deg": {"r²SCAN+rVV10": 158.6, "PBEsol": 157.1, "LDA": 156.3}, "what_explains_them_in_r²SCAN+rVV10": {"by_element": {"Sr": {"mean_bond_A": 2.692, "shortest_bond_A": 2.493, "coordination": 8.0, "largest_shift_A": 0.2, "mean_PBEsol_born_charge_along_a_b_c_e": [2.51, 2.53, 2.46]}, "Hf": {"mean_bond_A": 2.066, "shortest_bond_A": 1.889, "coordination": 5.8, "largest_shift_A": 0.17, "mean_PBEsol_born_charge_along_a_b_c_e": [5.46, 5.3, 5.48]}, "Mg": {"mean_bond_A": 2.027, "shortest_bond_A": 1.952, "coordination": 4.9, "largest_shift_A": 0.12, "mean_PBEsol_born_charge_along_a_b_c_e": [2.46, 1.78, 2.45]}, "O": {"largest_shift_A": 0.46, "mean_PBEsol_born_charge_along_a_b_c_e": [-2.64, -2.57, -2.63]}}, "framework's_bonds": {"ideal": 46, "lost": 0, "new": 0}, "cations_on_the_sites_beside_each_anion_vacancy": ["Hf Mg"], "valence_edge": {"over_the_mean_potential_at_the_oxygen_cores_eV": 121.88, "elements'_shares": {"O": 0.94}}, "conduction_edge": {"over_the_mean_potential_at_the_oxygen_cores_eV": 125.26, "elements'_shares": {"Hf": 0.34, "O": 0.33, "Sr": 0.29}}}, "changes": {"from": "perovskite SrHfO₃, stress-free", "1000 over the mean static permittivity": {"r²SCAN+rVV10": 3.7, "PBEsol": 4.6, "LDA": 4.9, "methods_agree_on_the_sign": "yes"}, "the permittivity between fields of ±1 MV/cm along the most polarisable axis": {"r²SCAN+rVV10": -0.9, "PBEsol": -2.0, "LDA": -2.2, "methods_agree_on_the_sign": "yes"}, "the gap, in eV": {"r²SCAN+rVV10": -1.4, "PBEsol": -1.13, "LDA": -1.05, "HSE06": -1.4, "dielectric-dependent hybrid": -1.36, "methods_agree_on_the_sign": "yes"}}, "second_code": {"method": "PBEsol in Quantum ESPRESSO 7.5, with PseudoDojo's norm-conserving potentials at 100 Ry, on VASP's PBEsol structure and k-points. It has its own optical permittivity, Born charges and forces, with the ions free only along VASP's responses to fields. A negative inverse means that this structure is unstable there.", "1000_over_each_principal_static_permittivity": {"VASP": [33.3, 37.4, 44.9], "Quantum ESPRESSO": [32.0, 36.1, 42.8]}, "mean_optical_permittivity": {"VASP": 4.3, "Quantum ESPRESSO": 4.26}, "its_pressure_less_VASP's_GPa": -1.7}, "r²SCAN+rVV10_structure": {"cell_A": [[8.143, 0.001, -0.006], [0.001, 8.12, 0.002], [-0.006, 0.002, 8.129]], "fractional_positions": {"Sr": "0.9835 0.9929 0.0112; 0.9968 0.9892 0.5154; 0.0130 0.5178 0.9916; 0.0074 0.5101 0.4843; 0.4959 0.9950 0.0189; 0.4931 0.9918 0.5047; 0.4997 0.5156 0.9884; 0.5138 0.5096 0.4996", "Hf": "0.2511 0.2479 0.2516; 0.2462 0.2691 0.7453; 0.2509 0.7535 0.2529; 0.7516 0.2527 0.2515; 0.7527 0.2461 0.7512; 0.7503 0.7500 0.2521; 0.7512 0.7531 0.7513", "Mg": "0.2473 0.7341 0.7465", "O": "0.2828 0.2657 0.9953; 0.0024 0.2965 0.2242; 0.2156 0.0017 0.2123; 0.2284 0.1977 0.5047; 0.0069 0.2000 0.7769; 0.2715 0.7300 0.9995; 0.9999 0.7099 0.2323; 0.2855 0.4990 0.2877; 0.2340 0.7942 0.5027; 0.0020 0.7867 0.7732; 0.2147 0.4978 0.7170; 0.7283 0.2038 0.0009; 0.5017 0.2086 0.2769; 0.7925 0.0006 0.2847; 0.7778 0.2977 0.5019; 0.4967 0.2546 0.7234; 0.7319 0.0005 0.6995; 0.7313 0.7915 0.0029; 0.5021 0.7910 0.2704; 0.7040 0.5012 0.2167; 0.7695 0.7058 0.5006; 0.4982 0.7393 0.7335; 0.7680 0.4978 0.7962"}}, "run_times": ["a search with the learned potential PET-MAD (39 atoms): 311 s on 16 vCPUs (AMD EPYC).", "PBEsol permittivity and Born charges by perturbation theory in Quantum ESPRESSO (39 atoms): 2,265 s on 32 vCPUs (Intel Xeon).", "PBEsol forces on displaced atoms in Quantum ESPRESSO, 3 runs (39 atoms): 425 to 1,215 s each on 32 vCPUs (AMD EPYC, Intel Xeon)."]}